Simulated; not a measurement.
{"formula": "ZrO2", "space_group": "P4_2/nmc", "property": "a dopant's or impurity's charge states, levels and formation energy", "of": {"defect": "Se on O's site"}, "series": ["Guests on O's site in ZrO2 (P4_2/nmc)", "Se on O's site in different crystals"], "results": {"r²SCAN": {"method": {"name": "r²SCAN supercell at one k-point, searched from several starting structures in PBEsol, with more supplied afterwards, corrected for its size, and set against HSE06's band edges, with the energies of the states that are stable or nearly so from a larger supercell of 144 atoms", "program": "VASP 6.6.1 for the supercells and the alignment of the band edges, and our DFT code for the host's permittivities, gap in HSE06 and competing phases, with our own scripts for the search, the relaxations and the size correction", "known_error": "As it's run here, against 16 measured levels of s and p elements on a site (12 in Si or Ge), this method was 0.09 eV off on average, or 7% of the gap (34% at worst), where guessing mid-gap is 31% off. That passed our mark. It gave no value for 2 more. The tests of the method as it's run here weren't blind: the calculation, and our rules for which values count, were refined after results on those cases had been seen, though nothing was fitted to them. Formation energies were checked only for 8 interstitial 3d metals in Si, and were 0.43 eV (16%) from measured ones on average, and mostly too low.", "formation_energies": "They are VASP's, all lowered by 0.20 eV, which is our DFT code's difference from it on single points at a charge of 0, each with its own elements. That is because VASP's PAW files here are lighter. At a charge of +6 the shifted energy still lies about 0.14 eV above our DFT code's."}, "values": {"host_band_gap_in_HSE06_eV": 5.71, "stable_charges": null, "transition_levels": [{"charges": "+6/+2", "above_valence_band_eV": 2.37, "below_conduction_band_eV": 3.34}, {"charges": "+2/0", "above_valence_band_eV": 2.7, "below_conduction_band_eV": 3.01}, {"charges": "0/-2", "above_valence_band_eV": 5.15, "below_conduction_band_eV": 0.56}, {"charges": "-2/-3", "above_valence_band_eV": null, "below_conduction_band_eV": null}, {"charges": "-3/-4", "above_valence_band_eV": null, "below_conduction_band_eV": null}], "formation_energy_with_fermi_level_at_valence_band_top_eV": {"+6": -10.96, "+4": -5.49, "+3": -3.05, "+2": -1.48, "+1": 1.8, "0": 3.92, "-1": 9.18, "-2": 14.23, "-3": null, "-4": 24.6}, "formation_energy_with_fermi_level_in_mid_gap_eV": 3.92, "growth_for_these_energies": {"favours_the_defect": "most", "chemical_potentials_from_elements_at_0_K_eV": {"Se": -1.51, "O": -4.72}, "in_equilibrium_with": ["solid ZrSe₂ from the Materials Project"]}, "unpaired_electrons": {"+6": 0, "+2": 0, "0": 0, "-2": 0, "-3": 1, "-4": 0}, "capture_of_a_carrier": {"charge_before": -2, "captures": "hole", "zero_phonon_line_eV": 5.05, "relaxation_energy_eV": 0.8, "mean_phonon_energy_meV": 58, "huang_rhys_factor": null, "classical_barrier_to_nonradiative_capture_eV": 5.6, "emission_peak_if_radiative_eV": 4.25, "emission_width_at_300_K_eV": 0.57}}, "bader_charges": {"method": "Bader's partition of r²SCAN's density in our DFT code, on VASP's structures and spins, in units of e. They are usually much smaller than formal charges.", "by_the_cell's_charge": {"+6": {"guest": 1.98, "atom_that_it_replaces": -1.35, "nearest_neighbours": [{"element": "O", "count": 3, "mean_charge": -1.21, "in_the_perfect_crystal": -1.35}]}, "+2": {"guest": -0.04, "atom_that_it_replaces": -1.35, "nearest_neighbours": [{"element": "O", "count": 1, "mean_charge": -1.17, "in_the_perfect_crystal": -1.35}]}, "0": {"guest": -1.03, "atom_that_it_replaces": -1.35, "nearest_neighbours": [{"element": "Zr", "count": 4, "mean_charge": 2.59, "in_the_perfect_crystal": 2.7}, {"element": "O", "count": 6, "mean_charge": -1.34, "in_the_perfect_crystal": -1.35}]}, "−2": {"guest": -1.04, "atom_that_it_replaces": -1.35, "nearest_neighbours": [{"element": "Zr", "count": 4, "mean_charge": 2.46, "in_the_perfect_crystal": 2.7}, {"element": "O", "count": 6, "mean_charge": -1.35, "in_the_perfect_crystal": -1.35}]}, "−4": {"guest": -1.1, "atom_that_it_replaces": -1.35, "nearest_neighbours": [{"element": "Zr", "count": 4, "mean_charge": 2.3, "in_the_perfect_crystal": 2.7}, {"element": "O", "count": 6, "mean_charge": -1.35, "in_the_perfect_crystal": -1.35}]}}}, "second_code": {"method": "Our DFT code repeated the stable states in r²SCAN as single points on VASP's structures and spins, with its own PAW files and its own energies of the elements. It then searched each for a lower electronic state, with the spin free and the atoms held. The structures, the band edges, any change in a larger supercell and any hydrogen-like estimate are taken from the first calculation, so those aren't checked.", "levels_above_valence_band": {"(+6/+2)": {"VASP_eV": 2.37, "dft_eV": 2.4, "difference_as_percent_of_the_gap": 0.6}, "(+2/0)": {"VASP_eV": 2.7, "dft_eV": 2.71, "difference_as_percent_of_the_gap": 0.1}, "(0/−2)": {"VASP_eV": 5.15, "dft_eV": 5.13, "difference_as_percent_of_the_gap": -0.3}}, "formation_energy_from_the_elements_in_mid_gap": {"VASP_eV": 7.33, "dft_eV": 7.13, "difference_as_percent": -2.7}, "search_by_charge": {"+6": "It found no state more than 0.05 eV lower.", "+2": "It found no state more than 0.05 eV lower.", "0": "It found no state more than 0.05 eV lower.", "−2": "It found no state more than 0.05 eV lower.", "−4": "It found no state more than 0.05 eV lower."}}, "g0w0": {"method": "Our DFT code ran G₀W₀ from r²SCAN, without spin–orbit coupling, on the host's own cell, with a k-mesh of 4×4×3, and on the defect's closed shells, with the supercell's 60 sites and one k-point. A closed shell's quasiparticle gives the level with the atoms held, and our own code corrects that for the cell's size, taking its charge as a point. VASP's energy of the relaxation that follows is added where an electron leaves, and subtracted where one arrives. A level that takes several electrons at once is the mean of its steps. These levels weren't converged in the cell's size or checked against measurements, and a d or f level can depend strongly on the functional from which G₀W₀ starts.", "host's_gap_eV": 6.01, "levels": {"(+6/+2)": {"r²SCAN's_level_as_percent_of_HSE06's_gap": 41, "G₀W₀'s_level_above_its_valence_band_eV": 2.38, "as_percent_of_its_gap": 40, "steps": [{"from_charge": 6, "to_charge": 5, "G₀W₀'s_level_with_the_atoms_held_eV": 5.13, "change_in_a_larger_supercell_eV": 0.1}, {"from_charge": 4, "to_charge": 5, "G₀W₀'s_level_with_the_atoms_held_eV": 0.25, "r²SCAN's_relaxation_energy_in_the_first_supercell_eV": 1.43, "doubt": "Relaxed from its copy nearest the initial structure, the final state lies 0.05 eV higher in this supercell, so the relaxation energy is unsure by at least that difference.", "change_in_a_larger_supercell_eV": 0.01}, {"from_charge": 4, "to_charge": 3, "G₀W₀'s_level_with_the_atoms_held_eV": 4.76, "r²SCAN's_relaxation_energy_in_the_first_supercell_eV": 1.9, "change_in_a_larger_supercell_eV": -0.25}, {"from_charge": 2, "to_charge": 3, "G₀W₀'s_level_with_the_atoms_held_eV": 0.69, "r²SCAN's_relaxation_energy_in_the_first_supercell_eV": 0.9, "change_in_a_larger_supercell_eV": -0.16}]}, "(+2/0)": {"r²SCAN's_level_as_percent_of_HSE06's_gap": 47, "G₀W₀'s_level_above_its_valence_band_eV": 2.75, "as_percent_of_its_gap": 46, "steps": [{"from_charge": 2, "to_charge": 1, "G₀W₀'s_level_with_the_atoms_held_eV": 5.34, "r²SCAN's_relaxation_energy_in_the_first_supercell_eV": 2.0, "change_in_a_larger_supercell_eV": 0.15}, {"from_charge": 0, "to_charge": 1, "G₀W₀'s_level_with_the_atoms_held_eV": 1.0, "r²SCAN's_relaxation_energy_in_the_first_supercell_eV": 0.85, "change_in_a_larger_supercell_eV": 0.17}]}}}}, "HSE06": {"method": {"name": "HSE06 supercell at one k-point, with the atoms relaxed from where r²SCAN left them after a search in PBEsol, and from the structures that were supplied afterwards, and corrected for its size, with r²SCAN's changes of energy in a larger supercell of 144 atoms", "program": "Our DFT code, after the semilocal runs in VASP 6.6.1, with our own scripts for the search, the relaxations and the size correction", "known_error": "As it's run here, against 18 measured levels of s and p elements on a site (13 in Si or Ge), this method was 0.08 eV off on average, or 9% of the gap (36% at worst), and mostly too high, where guessing mid-gap is 32% off. That passed our mark. The tests of the method as it's run here weren't blind: the calculation, and our rules for which values count, were refined after results on those cases had been seen, though nothing was fitted to them."}, "values": {"host_band_gap_eV": 5.71, "stable_charges": null, "transition_levels": [{"charges": "+6/+2", "above_valence_band_eV": 2.41, "below_conduction_band_eV": 3.3}, {"charges": "+2/0", "above_valence_band_eV": 2.76, "below_conduction_band_eV": 2.95}, {"charges": "0/-2", "above_valence_band_eV": 5.21, "below_conduction_band_eV": 0.5}, {"charges": "-2/-3", "above_valence_band_eV": null, "below_conduction_band_eV": null}, {"charges": "-3/-4", "above_valence_band_eV": null, "below_conduction_band_eV": null}]}}, "DD-RSH-CAM": {"method": {"name": "DD-RSH-CAM supercell at one k-point, with the atoms relaxed from where r²SCAN left them after a search in PBEsol, and from the structures that were supplied afterwards, and corrected for its size, with r²SCAN's changes of energy in a larger supercell of 144 atoms", "program": "Our DFT code, after the semilocal runs in VASP 6.6.1, with our own scripts for the search, the relaxations and the size correction", "known_error": "As it's run here, against 16 measured levels of s and p elements on a site (13 in Si or Ge), this method was 0.10 eV off on average, or 10% of the gap (42% at worst), and mostly too high, where guessing mid-gap is 31% off. That passed our mark. It gave no value for 2 more. The tests of the method as it's run here weren't blind: the calculation, and our rules for which values count, were refined after results on those cases had been seen, though nothing was fitted to them."}, "values": {"host_band_gap_eV": 6.64, "stable_charges": null, "transition_levels": [{"charges": "+6/+2", "above_valence_band_eV": 2.97, "below_conduction_band_eV": 3.66}, {"charges": "+2/0", "above_valence_band_eV": 3.3, "below_conduction_band_eV": 3.33}, {"charges": "0/-3", "above_valence_band_eV": null, "below_conduction_band_eV": null}, {"charges": "-3/-4", "above_valence_band_eV": null, "below_conduction_band_eV": null}]}}}, "formation_energy_from_the_elements_in_mid_gap": {"about": "The guest comes from its element at 0 K, and any atom that it replaces returns to its own, so no compound limits their chemical potentials. The Fermi level is in the middle of HSE06's gap, and each method has its own lowest charge there. The elements have r²SCAN's structures and magnetic orders in each method, but for weak moments and moves worth under 0.05 eV, and any change that r²SCAN found in a larger supercell is added in each. Unless it's noted otherwise, the r²SCAN and rev-vdW-DF2 values are VASP's, shifted by our DFT code's difference from it on single points in r²SCAN. The HSE06 value comes from the same code and supercells as its levels, with no dispersion forces. The rev-vdW-DF2 value comes from single points in VASP on r²SCAN's structures and spins, at each charge within 0.5 eV of the lowest in r²SCAN. HSE06's and rev-vdW-DF2's formation energies haven't been checked against measurements.", "r²SCAN": {"program": "VASP, shifted towards our DFT code", "charge": 0, "energy_eV": 7.13}, "HSE06": {"no_value": "It isn't settled in this method."}, "rev-vdW-DF2": {"program": "VASP, shifted towards our DFT code", "charge": 0, "energy_eV": 7.1}, "agreement": {"on_the_sign": "they agree", "spread_eV": 0.03, "spread_as_percent_of_the_mean_size": 0}}, "explaining_quantities": {"about": "These are for the first supercell, and the charges that came out stable, except those whose energy is only an estimate. Each functional relaxes from the last one's structure, and stops once it's predicted to gain under 8 meV more (16 in r²SCAN, after its first step), so distances may be a few hundredths of an Å off its own minimum, or still the last one's. One k-point can split bonds that should be equal, by as much as 6% for a soft centre in a narrow gap, and so a splitting of that size doesn't show a real distortion. A guest's move off its site may be false too. Orbitals are Kohn–Sham ones at the supercell's one k-point, which misses the band edges, and count from that functional's own valence-band top with no correction for the cell's charge, so they aren't transition levels. The nearest atoms needn't all be bonded.", "host_band_edges_on_r²SCAN's_structure_with_the_mean_potentials_aligned": {"r²SCAN": {"valence_band_top_eV": 0.0, "conduction_band_bottom_eV": 4.59}, "HSE06": {"valence_band_top_eV": -0.72, "conduction_band_bottom_eV": 4.99}}, "host_static_permittivity_in_r²SCAN_principal_values": [18.0, 76.2, 76.2], "r²SCAN": {"moments_and_shares": "within VASP's atomic spheres", "nearest_atoms_of_the_replaced_atom_Å": {"Zr": [2.08, 2.08, 2.39, 2.39]}, "by_charge": {"+6": {"is_settled": false, "nearest_atoms_Å": {"O": [1.76, 1.78, 2.25]}, "guest_off_its_site_Å": 1.96, "the_cell's_moment_μB": 0, "highest_filled_orbital": {"eV": 0.27}, "lowest_empty_orbital": {"eV": 4.25, "percent_on_the_guest": 16}}, "+2": {"is_settled": false, "nearest_atoms_Å": {"O": [1.86, 2.45], "Zr": [2.46, 2.52]}, "guest_off_its_site_Å": 0.45, "largest_move_of_a_host_atom_Å": 1.04, "the_cell's_moment_μB": 0, "highest_filled_orbital": {"eV": 0.82, "percent_on_the_guest": 38}, "lowest_empty_orbital": {"eV": 4.11, "percent_on_the_guest": 25}}, "0": {"is_settled": false, "nearest_atoms_Å": {"Zr": [2.46, 2.48, 2.5, 2.72], "O": [2.71, 2.73, 2.77, 2.78, 2.88, 2.9]}, "guest_off_its_site_Å": 0.35, "largest_move_of_a_host_atom_Å": 0.53, "the_cell's_moment_μB": 0, "highest_filled_orbital": {"eV": 0.94, "percent_on_the_guest": 43}, "lowest_empty_orbital": {"eV": 4.66, "percent_on_the_guest": 1}}, "-2": {"is_settled": false, "nearest_atoms_Å": {"Zr": [2.41, 2.54, 2.62, 2.72], "O": [2.59, 2.73, 2.79, 2.82, 2.91, 2.94]}, "guest_off_its_site_Å": 0.38, "largest_move_of_a_host_atom_Å": 0.64, "the_cell's_moment_μB": 0, "highest_filled_orbital": {"eV": 3.27, "percent_on_the_guest": 0}, "lowest_empty_orbital": {"eV": 4.51, "percent_on_the_guest": 0}}, "-4": {"is_settled": false, "nearest_atoms_Å": {"Zr": [2.51, 2.55, 2.61, 2.7], "O": [2.74, 2.76, 2.78, 2.81, 2.91, 2.96, 3.1]}, "guest_off_its_site_Å": 0.42, "largest_move_of_a_host_atom_Å": 0.83, "the_cell's_moment_μB": 0, "highest_filled_orbital": {"eV": 3.63, "percent_on_the_guest": 1}, "lowest_empty_orbital": {"eV": 4.67, "percent_on_the_guest": 0}}}}, "HSE06": {"moments_and_shares": "Hirshfeld's and Voronoi's, in our DFT code", "nearest_atoms_of_the_replaced_atom_Å": {"Zr": [2.07, 2.07, 2.4, 2.4]}, "by_charge": {"+6": {"is_settled": false, "nearest_atoms_Å": {"O": [1.74, 2.27]}, "guest_off_its_site_Å": 1.95, "the_cell's_moment_μB": 0, "highest_filled_orbital": {"eV": 0.38, "percent_on_the_guest": 17}, "lowest_empty_orbital": {"eV": 5.42}}, "+2": {"is_settled": false, "nearest_atoms_Å": {"O": [1.83, 2.48], "Zr": [2.47, 2.53]}, "guest_off_its_site_Å": 0.42, "largest_move_of_a_host_atom_Å": 1.04, "the_cell's_moment_μB": 0, "highest_filled_orbital": {"eV": 1.03, "percent_on_the_guest": 43}, "lowest_empty_orbital": {"eV": 5.34, "percent_on_the_guest": 22}}, "0": {"is_settled": false, "nearest_atoms_Å": {"Zr": [2.47, 2.49, 2.53, 2.73], "O": [2.71, 2.74, 2.77, 2.79, 2.88, 2.9, 3.09]}, "guest_off_its_site_Å": 0.34, "largest_move_of_a_host_atom_Å": 0.53, "the_cell's_moment_μB": 0, "highest_filled_orbital": {"eV": 1.21, "percent_on_the_guest": 49}, "lowest_empty_orbital": {"eV": 5.79, "percent_on_the_guest": 3}}, "-2": {"is_settled": false, "nearest_atoms_Å": {"Zr": [2.54, 2.62, 2.72], "O": [2.59, 2.72, 2.79, 2.82, 2.91, 2.94, 3.03]}, "guest_off_its_site_Å": 0.36, "largest_move_of_a_host_atom_Å": 0.61, "the_cell's_moment_μB": 0, "highest_filled_orbital": {"eV": 3.75, "percent_on_the_guest": 0}, "lowest_empty_orbital": {"eV": 5.62, "percent_on_the_guest": 1}}, "-3": {"is_settled": false, "nearest_atoms_Å": {"Zr": [2.53, 2.54, 2.6, 2.69], "O": [2.72, 2.77, 2.77, 2.82, 2.91, 2.92]}, "guest_off_its_site_Å": 0.38, "largest_move_of_a_host_atom_Å": 0.79, "the_cell's_moment_μB": 1, "moment_on_the_guest_μB": 0.01, "highest_filled_orbital": {"eV": 4.03, "percent_on_the_guest": 1}, "lowest_empty_orbital": {"eV": 5.52, "percent_on_the_guest": 1}}, "-4": {"is_settled": false, "nearest_atoms_Å": {"Zr": [2.54, 2.54, 2.62, 2.69], "O": [2.74, 2.78, 2.78, 2.82, 2.9, 2.96, 3.12]}, "guest_off_its_site_Å": 0.41, "largest_move_of_a_host_atom_Å": 0.83, "the_cell's_moment_μB": 0, "highest_filled_orbital": {"eV": 4.13, "percent_on_the_guest": 1}, "lowest_empty_orbital": {"eV": 5.77, "percent_on_the_guest": 1}}}}, "DD-RSH-CAM": {"moments_and_shares": "Hirshfeld's and Voronoi's, in our DFT code", "nearest_atoms_of_the_replaced_atom_Å": {"Zr": [2.06, 2.06, 2.41, 2.41]}, "by_charge": {"+6": {"is_settled": false, "nearest_atoms_Å": {"O": [2.31]}, "guest_off_its_site_Å": 1.95, "largest_move_of_a_host_atom_Å": 1.76, "the_cell's_moment_μB": 0, "highest_filled_orbital": {"eV": 0.42, "percent_on_the_guest": 19}, "lowest_empty_orbital": {"eV": 6.32}}, "+2": {"is_settled": false, "nearest_atoms_Å": {"O": [1.81, 2.51], "Zr": [2.49, 2.54]}, "guest_off_its_site_Å": 0.39, "largest_move_of_a_host_atom_Å": 1.03, "the_cell's_moment_μB": 0, "highest_filled_orbital": {"eV": 1.18, "percent_on_the_guest": 45}, "lowest_empty_orbital": {"eV": 6.25, "percent_on_the_guest": 22}}, "0": {"is_settled": false, "nearest_atoms_Å": {"Zr": [2.49, 2.5, 2.54, 2.74], "O": [2.73, 2.75, 2.77, 2.8, 2.9, 2.92, 3.11]}, "guest_off_its_site_Å": 0.34, "largest_move_of_a_host_atom_Å": 0.52, "the_cell's_moment_μB": 0, "highest_filled_orbital": {"eV": 1.41, "percent_on_the_guest": 52}, "lowest_empty_orbital": {"eV": 6.7, "percent_on_the_guest": 4}}, "-3": {"is_settled": false, "nearest_atoms_Å": {"Zr": [2.54, 2.55, 2.61, 2.7], "O": [2.74, 2.76, 2.78, 2.85, 2.91, 2.93]}, "guest_off_its_site_Å": 0.37, "largest_move_of_a_host_atom_Å": 0.8, "the_cell's_moment_μB": 1, "moment_on_the_guest_μB": 0.01, "highest_filled_orbital": {"eV": 4.35, "percent_on_the_guest": 1}, "lowest_empty_orbital": {"eV": 6.42, "percent_on_the_guest": 1}}, "-4": {"is_settled": false, "nearest_atoms_Å": {"Zr": [2.55, 2.55, 2.63, 2.7], "O": [2.75, 2.78, 2.79, 2.84, 2.9, 2.98, 3.13]}, "guest_off_its_site_Å": 0.39, "largest_move_of_a_host_atom_Å": 0.84, "the_cell's_moment_μB": 0, "highest_filled_orbital": {"eV": 4.49, "percent_on_the_guest": 1}, "lowest_empty_orbital": {"eV": 6.65, "percent_on_the_guest": 1}}}}}, "structure": {"host": {"relaxed_in": "r²SCAN", "relaxed_by": "our DFT code", "origin_choice": 2, "cell": {"a": 3.601, "c": 5.227}, "sites": [["Zr", "2a", 0.75, 0.25, 0.75], ["O", "4d", 0.25, 0.25, 0.0532]], "starting_structure": "a calculated one from the Materials Project"}, "defect_in_r²SCAN": {"supercell_vectors_Å": [[3.601, 7.202, -5.227], [3.601, 7.202, 5.227], [7.202, -3.601, -5.227]], "the_16_nearest_atoms_from_the_guest_by_charge_Å": {"+6, not settled": [["O", 1.28, 0.41, -1.12], ["O", -1.28, 0.42, -1.13], ["O", -0.01, 1.62, 0.73], ["O", 0.01, -1.9, -1.2], ["O", 1.77, -0.13, 1.57], ["O", -1.78, -0.13, 1.59], ["O", 0.01, -2.18, 1.54], ["Zr", -2.13, 1.79, 0.37], ["Zr", 2.12, 1.82, 0.4], ["Zr", -0.02, -0.35, -2.82], ["Zr", 1.86, -2.22, 0.44], ["Zr", -1.81, -2.26, 0.46], ["Zr", -0.04, -0.32, 3.04], ["O", 1.67, 3.33, -0.93], ["O", -1.74, 3.37, -0.91], ["O", -3.32, -1.83, -1.1]], "+2, not settled": [["O", 0.25, -0.06, -1.84], ["O", 0.37, 0.2, 2.42], ["Zr", 0.67, 2.11, 1.06], ["Zr", 0.41, -2.32, 0.87], ["O", -1.52, -1.97, -0.79], ["Zr", -1.83, -0.12, -1.94], ["O", -1.89, 1.77, -1.03], ["O", 2.21, 1.73, -0.62], ["O", 2.07, -1.96, -0.66], ["Zr", 2.34, -0.14, -1.76], ["O", -1.34, 2.05, 1.63], ["O", -1.41, -1.96, 1.86], ["O", -3.37, -0.15, -0.36], ["O", 2.05, -1.85, 1.97], ["O", 0.33, 3.51, -0.35], ["O", 2.4, 1.81, 2.04]], "0, not settled": [["Zr", 0.58, 2.05, 1.23], ["Zr", 0.46, -2.13, 1.19], ["Zr", -1.6, -0.05, -1.92], ["O", 0.42, 0.15, 2.67], ["Zr", 2.15, -0.07, -1.67], ["O", -1.84, -1.87, -0.76], ["O", 0.36, -0.07, -2.75], ["O", -1.92, 1.81, -0.89], ["O", 2.2, 1.79, -0.48], ["O", 2.14, -1.89, -0.52], ["O", -1.4, 1.99, 1.9], ["O", -1.44, -1.95, 2.0], ["O", -3.43, -0.04, -0.08], ["O", 2.18, -1.81, 2.15], ["O", 0.27, 3.56, -0.1], ["O", 0.21, -3.7, 0.02]], "-2, not settled": [["Zr", 0.59, 2.05, 1.13], ["Zr", 0.26, -2.4, 0.78], ["O", -1.52, -1.97, -0.73], ["Zr", -1.68, -0.14, -2.01], ["Zr", 2.06, -0.12, -1.78], ["O", 0.25, -0.39, -2.69], ["O", 0.39, 0.43, 2.72], ["O", -1.99, 1.72, -1.01], ["O", 2.2, 1.79, -0.65], ["O", 2.07, -1.97, -0.71], ["O", -1.31, -1.79, 2.06], ["O", -1.45, 2.1, 1.66], ["O", 1.99, -1.8, 1.95], ["O", 0.27, 3.43, -0.31], ["O", -3.43, -0.19, -0.35], ["O", 2.4, 1.83, 2.03]], "-4, not settled": [["Zr", -0.21, 2.02, 1.47], ["Zr", -0.35, -2.29, 1.06], ["Zr", 1.8, -0.34, -1.86], ["Zr", -1.99, -0.38, -1.78], ["O", -0.26, -0.51, 2.68], ["O", 2.11, 1.56, -0.86], ["O", -0.11, -0.24, -2.77], ["O", -2.27, 1.47, -0.77], ["O", -1.89, -2.12, -0.62], ["O", 1.83, -2.16, -0.85], ["O", 1.76, 1.54, 2.03], ["O", -2.12, 1.32, 2.04], ["O", 1.57, -2.15, 1.81], ["O", -0.12, 3.27, -0.2], ["O", 3.51, -0.45, -0.21], ["O", -2.18, -2.17, 1.99]]}}}, "notes": {"on all the methods": ["Charges from +6 to −4 were calculated, in a supercell of 60 atoms whose images lie 9.6 Å apart. There, at one mean-value k-point, away from Γ, VASP relaxed 171 defect structures with PBEsol, and then, with r²SCAN, the best at each charge that the defect held. A relaxation stops, often at its first step in the second functional, once it is predicted to gain under 4 meV more in the first or 8 meV in the second (16 after its first step), and that gain is counted. One that runs out of steps may have up to 50 meV left. The size correction (after Kumagai and Oba) uses a static permittivity of 18 to 76 by axis. Of the structures in PBEsol, 96 began from random distortions, at charges of +6, +4, +2, 0, −1, −2, −3 and −4, and 14 of these came to no usable end. Where PBEsol left other forms near the best there, the lowest few were relaxed in r²SCAN too. Last, eleven in PBEsol began from the best structure of a nearby charge. That stage, with its finds carried to nearby charges, lowered the first supercell's own state by 0.28 eV at +6, 0.08 eV at +5, 0.06 eV at +2 and 0.31 eV at −2. Since the first supercell's size can decide between close structures, five more of them, at charges of +2, −1 and −3, were relaxed in r²SCAN in a larger one too. No clearly lower state came of that. After all that, one more structure was supplied, since other runs of ours suggested a lower state or a further stable charge. At +1 there was one from an earlier pass of this study, which the present one had replaced or dropped. That one was relaxed in r²SCAN in the first supercell and, if it was sound there, in the larger one, which decides. That lowered r²SCAN's own state by 0.29 eV at +1. No such find was supplied at other charges, whose changes in the larger supercell stay as they were.", "An electron that might trap itself beside it wasn't sought.", "Only the nearest neighbours are listed, so longer bonds may be left out.", "Every value leaves out spin–orbit coupling, which in r²SCAN hardly changes the host's gap.", "The host was relaxed with its symmetry kept. On a coarser k-mesh that both codes took, VASP's gap with the supercell's PAW files differs from our DFT code's in HSE06 by +0.002 eV (+0.0%), and in DD-RSH-CAM by +0.007 eV (+0.1%).", "DD-RSH-CAM's share of exact exchange comes from the electronic permittivity in r²SCAN, and wasn't made self-consistent. Fitted to the screening in the random-phase approximation on r²SCAN's bands, its inverse range is 1.49 Å⁻¹.", "The search can still miss a lower structure. In 91 settled defects of a random sample, twelve further random starting structures at each charge that they held lowered the least energy at some Fermi level by over 0.1 eV in 11, in r²SCAN's first supercell. The median of those falls was 0.4 eV (17% of the gap), and the largest 1.9 eV. Counting unstable charges too, 27 of 424 states fell by over 0.1 eV. This record's values include no such further random structures.", "At a charge of +6, +5, +2 and −2, the search's last stage replaced its earlier state, for a gain of under 0.5 eV. That earlier state could still be the lower in a larger supercell or a hybrid.", "To scale any error here, 0.1 eV is 1.8% of this crystal's gap in HSE06. The tests and other runs of ours that the methods' notes cite mostly used earlier builds of the programs."], "on r²SCAN": ["Aligned by the mean electrostatic potential, HSE06's valence-band top lies 0.72 eV below r²SCAN's, and its conduction-band bottom 0.40 eV above r²SCAN's, whose gap is 4.59 eV with the supercell's settings. Unless it is said below, a deep level stays put while those edges move, so its depth changes by that edge's shift.", "With r²SCAN, VASP also relaxed the states that are stable or nearly so in a larger supercell, of 144 atoms whose images lie 12.7 Å apart, and corrected them likewise. That changed their energies by −0.17 eV at +6, −0.08 eV at +5, −0.07 eV at +4, −0.31 eV at +3, −0.48 eV at +2, −0.33 eV at +1, −0.17 eV at 0, −0.23 eV at −1, +0.24 eV at −2, 0.00 eV at −3 and +0.17 eV at −4. The results include those changes, while the structures are the first cell's. Any other charge takes the change of the nearest one that was repeated. Counting from the valence-band top, the first cell alone gave (+6/+2) at 2.44 eV; (+2/0) at 2.55 eV; (0/−2) at 4.95 eV; (−2/−4) at 5.22 eV. Not all of that is settled. A still larger cell might move (+2/0), (0/−2) and the formation energy by up to as much again, either way.", "The level (+6/+2) takes more than one electron at once (negative U), and there the charge +5 lies 1.20 eV higher, +4 lies 0.73 eV higher and +3 lies 0.80 eV higher. The level (+2/0) takes more than one electron at once (negative U), and there the charge +1 lies 0.58 eV higher. The level (0/−2) takes more than one electron at once (negative U), and there the charge −1 lies 0.10 eV higher.", "At a charge of 0, it has 4 Zr at 2.46 to 2.72 Å and 6 O at 2.71 to 2.90 Å, where O had 4 Zr at 2.07 to 2.40 Å and 6 O at 2.61 Å, and lies 0.3 Å off the site. At a charge of +2, it has 1 O at 1.86 Å, where O had 4 Zr at 2.07 to 2.40 Å (of which 4 Zr are now 2.46 to 2.93 Å away), and lies 0.4 Å off the site, and one O atom has moved 1.0 Å towards the defect's site. At a charge of −2, it has 4 Zr at 2.41 to 2.72 Å and 6 O at 2.59 to 2.94 Å, where O had 4 Zr at 2.07 to 2.40 Å and 6 O at 2.61 Å, and lies 0.4 Å off the site. At a charge of −4, it has 4 Zr at 2.51 to 2.70 Å and 6 O at 2.74 to 2.96 Å, where O had 4 Zr at 2.07 to 2.40 Å and 6 O at 2.61 Å, and lies 0.4 Å off the site, and one O atom has moved 0.8 Å towards the defect's site.", "At a charge of +4 it or the atoms near it can rearrange, but the best such structure that was found misses being stable by 0.73 eV where it comes nearest: it has 3 O at 1.78 to 2.11 Å and 1 Zr at 2.53 Å, where O had 4 Zr at 2.07 to 2.40 Å (of which 3 Zr are now 2.42 to 3.42 Å away), and lies 1.2 Å off the site, and one O atom has moved 1.1 Å towards the defect's site.", "At a charge of −2 the defect can capture a hole from the valence-band top, which frees 5.05 eV. The atoms then move, by 11.4 amu^½ Å in mass-weighted distance, and give 0.80 eV to phonons, so the emission peaks at 4.25 eV. That relaxation includes its change of +0.11 eV from the first supercell to the larger one in r²SCAN, since that cell changed the two charges' energies unequally. Of the first supercell's 0.69 eV, 0.18 eV is the correction for the cell's size, mostly for the ions' polarisation beyond it. The motion and its forces are only those within the cell. By the forces that set off that motion, the phonons' mean energy is 58 meV. That makes the band 0.51 eV wide at half its height in the cold, and 0.57 eV at 300 K. The two states' parabolas cross 5.6 eV up, which is the classical barrier to capture without light. Any error in HSE06's gap passes into these energies. This capture is at the level (−1/−2), 5.05 eV above the valence-band top and 0.66 eV below the conduction-band bottom. That isn't among the levels above, since the state at a charge of −1 misses being stable by 0.10 eV where it comes nearest. In that state, with one unpaired electron and 59% of the atoms' spin on five Zr, it has 4 Zr at 2.45 to 2.74 Å and 5 O at 2.71 to 2.96 Å, where O had 4 Zr at 2.07 to 2.40 Å and 5 O at 2.61 Å, and lies 0.4 Å off the site. Stiff modes rule the phonons' mean energy, and far softer ones the atoms' motion, so that Huang–Rhys factor can't be trusted. The hole is taken from its band's edge, though by this method it first traps itself in this crystal, by 0.48 eV, which would lower the zero-phonon line by as much. In our tests of an earlier version of this method in GaN, emission peaks were 0.15 to 0.9 eV too low, or 4 to 26% of its gap.", "At a charge of +6, −2, −3 and −4 at least one starting structure didn't settle, or moved atoms too far out for this cell, and is left out. At a charge of −3 the search's last stage found a form 0.2 eV lower in PBEsol. It isn't counted, since it moved atoms too far out for this cell, may have distorted the crystal as a whole, or didn't settle in r²SCAN, so such a state isn't ruled out, and the energy and levels at that charge may be off by as much. At a charge of +6 the correction for the cell's size is 2.5 eV. It takes the charge as a point, and hasn't been tested here at so high a charge, so what rests on that state is less sure than usual. The study stops at a charge of +6, though the defect may have more electrons to lose. So a level may be missing, and the formation energy too high where the Fermi level is low.", "At a charge of −3 a lower form was found that couldn't be counted, so its energy and levels aren't settled.", "These numbers aren't settled, and are only for information. The charges that came out stable are +6, +2, 0, −2 and −4. With the Fermi level at the valence-band top, the formation energy came out at 19.44 eV at a charge of −3. Counted from the valence-band top, the runs put the level (−2/−4) at 5.19 eV.", "With the Fermi level at the valence-band top, the formation energy is −7.39 eV at a charge of +5. By these runs that charge is never stable.", "O₂ is taken as no richer than at 1000 K and 1 bar, and all else is at 0 K. With the Fermi level less than 1.83 eV above the valence-band top its energy is below zero, so it would form until it had pushed the Fermi level back.", "The size correction reaches 2.5 eV in the first supercell, so the energy at a charge of +6 is less sure. By this method, the last two electrons at a charge of −2 leave the spin as it was, and this Se's bonds about as long. So they may be a pair that the perfect crystal would trap too, which wasn't calculated, and that charge may not be the defect's own. Its structure at a charge of −3 isn't described here, and may differ by bonds that are broken or made. HSE06 often makes so wide a gap too narrow, by a few tenths of an eV or, in the widest, by over 2 eV, so levels may lie further from one edge or both than is given, and one just inside the true gap may be missed. The edges' error also passes into the formation energies of charged states, and of those with a shallow or localised carrier.", "The chemical potentials rest on energies at 0 K in r²SCAN, by our DFT code, of the elements, the host and any competing phases, each relaxed within its symmetry and searched for lower magnetic states in small cells. Those phases were picked from lists of known and predicted crystals by earlier calculations and learned potentials' estimates, so one may have been missed. Unmeasured cells that seem to be only the host with a little of the guest weren't counted.", "The formation energy depends only on the difference between the two chemical potentials, and other pairs may give the same.", "Between the charges 0 and −2 this Se's Bader charge changes by only 0.01 e, so the carriers that make that difference probably lie mostly on the host's atoms.", "Between the charges −2 and −4 this Se's Bader charge changes by only 0.06 e, so the carriers that make that difference probably lie mostly on the host's atoms.", "At a charge of +6 it has moved so far that it is really an interstitial beside a vacancy."], "on HSE06": ["Our DFT code then relaxed the perfect cell and twelve of the defect's structures in HSE06, on the same lattice. The perfect cell's atoms moved by up to 0.02 Å, which gained 0.02 eV, and the defect's structures were given the same moves beforehand. The valence-band top and the gap of 5.71 eV are HSE06's by our DFT code for the crystal's own cell, whose atoms were relaxed likewise, but on a k-mesh and with its symmetry kept. That hardly changed the gap.", "The study in r²SCAN has these doubts. At a charge of −3 a lower form was found that couldn't be counted, so its energy and levels aren't settled. The hybrid started only from what was supplied, and from that study's structures, so a level beside a charge of −3 isn't settled here either.", "At each structure's end our DFT code searched for a lower electronic state, with the net spin free. The atoms were held in that search, so it can miss a state that is lower only once they have moved. For the states that count it found none more than 0.03 eV lower.", "Last, this hybrid relaxed the defect straight from each supplied structure. At +1 that gave the state that counts, whose gain on relaxing is from there.", "With r²SCAN, VASP also relaxed the states that are stable or nearly so in a larger supercell, of 144 atoms whose images lie 12.7 Å apart, and corrected them likewise. That changed their energies by −0.17 eV at +6, −0.08 eV at +5, −0.07 eV at +4, −0.31 eV at +3, −0.48 eV at +2, −0.33 eV at +1, −0.17 eV at 0, −0.23 eV at −1, +0.24 eV at −2, 0.00 eV at −3 and +0.17 eV at −4. HSE06 wasn't run in that cell, and its energies at those charges are given the same changes. A still larger cell might move a level by up to as much again, either way. Any other charge takes the change of the nearest one that was repeated.", "As the Fermi level rises through the gap, the defect's charge seems to go from +6 to +2, then 0, then −2, then −3, then −4. (+6/+2) lies 2.41 eV above the valence-band top and 3.30 eV below the conduction-band bottom. It takes more than one electron at once (negative U), and there the charge +5 lies 1.29 eV higher, +4 lies 0.72 eV higher and +3 lies 0.97 eV higher. (+2/0) lies 2.76 eV above the valence-band top and 2.95 eV below the conduction-band bottom. It takes more than one electron at once (negative U), and there the charge +1 lies 0.71 eV higher. (0/−2) lies 5.21 eV above the valence-band top and 0.50 eV below the conduction-band bottom. It takes more than one electron at once (negative U), and there the charge −1 lies 0.11 eV higher. (−2/−3) isn't settled, and came out 5.23 eV above the valence-band top and 0.48 eV below the conduction-band bottom. (−3/−4) isn't settled, and came out 5.25 eV above the valence-band top and 0.46 eV below the conduction-band bottom.", "Counting from the valence-band top, the study from r²SCAN's energies, in the same gap, has (+6/+2) at 2.37 eV; (+2/0) at 2.70 eV; (0/−2) at 5.15 eV; (−2/−4) at 5.19 eV. Not all of that study's levels are settled.", "At a charge of 0, it has 4 Zr at 2.47 to 2.73 Å and 6 O at 2.71 to 2.90 Å, where O had 4 Zr at 2.07 to 2.41 Å and 6 O at 2.61 Å, and lies 0.3 Å off the site. At a charge of +2, it has 1 O at 1.83 Å, where O had 4 Zr at 2.07 to 2.41 Å (of which 4 Zr are now 2.47 to 2.92 Å away), and lies 0.4 Å off the site, and one O atom has moved 1.0 Å towards the defect's site. At a charge of −3, with one unpaired electron and 71% of the atoms' spin on two Zr, it has 4 Zr at 2.53 to 2.69 Å and 6 O at 2.72 to 2.92 Å, where O had 4 Zr at 2.07 to 2.41 Å and 6 O at 2.61 Å, and lies 0.4 Å off the site, and one Zr atom has moved 0.8 Å away from the defect's site. At a charge of −4, it has 4 Zr at 2.54 to 2.69 Å and 6 O at 2.74 to 2.96 Å, where O had 4 Zr at 2.07 to 2.41 Å and 6 O at 2.61 Å, and lies 0.4 Å off the site, and one Zr atom has moved 0.8 Å away from the defect's site.", "The defect's own relaxation in HSE06 gained 0.06 eV at +6, 0.07 eV at +5, 0.05 eV at +4, 0.05 eV at +3, 0.04 eV at +2, 0.04 eV at +1, 0.03 eV at 0, 0.04 eV at −1, 0.04 eV at −2, 0.04 eV at −3 and 0.04 eV at −4.", "The following capture's numbers are only for information, and aren't settled, since one of its two states isn't counted as stable. At a charge of −2 the defect can capture a hole from the valence-band top, which frees 5.09 eV. The atoms then move, by 11.2 amu^½ Å in mass-weighted distance, and give 0.87 eV to phonons, so the emission peaks at 4.23 eV. That relaxation includes its change of +0.11 eV from the first supercell to the larger one in r²SCAN, since that cell changed the two charges' energies unequally. Of the first supercell's 0.76 eV, 0.18 eV is the correction for the cell's size, mostly for the ions' polarisation beyond it. The motion and its forces are only those within the cell. By the forces that set off that motion, the phonons' mean energy is 60 meV, and so the Huang–Rhys factor is 15. That makes the band 0.54 eV wide at half its height in the cold, and 0.59 eV at 300 K. The two states' parabolas cross 5.1 eV up, which is the classical barrier to capture without light. Any error in HSE06's gap passes into these energies. This capture is at the level (−1/−2), 5.09 eV above the valence-band top and 0.61 eV below the conduction-band bottom. That isn't among the levels above, since the state at a charge of −1 misses being stable by 0.11 eV where it comes nearest. In that state, with one unpaired electron and 54% of the atoms' spin on five Zr, it has 4 Zr at 2.47 to 2.74 Å and 6 O at 2.70 to 3.02 Å, where O had 4 Zr at 2.07 to 2.41 Å and 6 O at 2.61 Å, and lies 0.4 Å off the site.", "At a charge of +6, −2, −3 and −4 at least one starting structure didn't settle, or moved atoms too far out for this cell, and is left out. At a charge of −3 the search's last stage found a form 0.2 eV lower in PBEsol. It isn't counted, since it moved atoms too far out for this cell, may have distorted the crystal as a whole, or didn't settle in r²SCAN, so such a state isn't ruled out, and the energy and levels at that charge may be off by as much. At a charge of +6 the correction for the cell's size is 0.7 eV. It takes the charge as a point, and hasn't been tested here at so high a charge, so what rests on that state is less sure than usual. The study stops at a charge of +6, though the defect may have more electrons to lose. So a level may be missing where the Fermi level is low.", "In the study in r²SCAN, the last two electrons at a charge of −2 leave the spin as it was, and this Se's bonds about as long. So they may be a pair that the perfect crystal would trap too, which wasn't calculated, and that charge may not be the defect's own. HSE06 often makes so wide a gap too narrow, by a few tenths of an eV or, in the widest, by over 2 eV, so levels may lie further from one edge or both than is given, and one just inside the true gap may be missed."], "on DD-RSH-CAM": ["Our DFT code then relaxed the perfect cell and twelve of the defect's structures in DD-RSH-CAM, on the same lattice. The perfect cell's atoms moved by up to 0.03 Å, which gained 0.08 eV, and the defect's structures were given the same moves beforehand. The valence-band top and the gap of 6.64 eV are DD-RSH-CAM's by our DFT code for the crystal's own cell, whose atoms were relaxed likewise, but on a k-mesh and with its symmetry kept. That widened the gap by 0.03 eV. DD-RSH-CAM's share of exact exchange falls from 100% at short range to 20% at long range, which is the inverse of the crystal's electronic permittivity, and is half way between at 0.3 Å. Where a band edge is made of d levels whose shell isn't full, DD-RSH-CAM's gap can be far too wide: by 1 to 3 eV in the monoxides from MnO to NiO (Liu et al., 2020, J. Phys.: Condens. Matter 32, 015502). In our tests it is 0.7 eV too wide in TiO₂, whose shell is empty, and in LiCoO₂, whose cobalt has no moment, it is 6.5 eV where HSE06 gives 4.2.", "The study in r²SCAN has these doubts. At a charge of −3 a lower form was found that couldn't be counted, so its energy and levels aren't settled. The hybrid started only from what was supplied, and from that study's structures, so a level beside a charge of −3 isn't settled here either.", "At each structure's end our DFT code searched for a lower electronic state, with the net spin free. The atoms were held in that search, so it can miss a state that is lower only once they have moved. For the states that count it found none more than 0.03 eV lower.", "Last, this hybrid relaxed the defect straight from each supplied structure. At +1 that gave the state that counts, whose gain on relaxing is from there.", "With r²SCAN, VASP also relaxed the states that are stable or nearly so in a larger supercell, of 144 atoms whose images lie 12.7 Å apart, and corrected them likewise. That changed their energies by −0.17 eV at +6, −0.08 eV at +5, −0.07 eV at +4, −0.31 eV at +3, −0.48 eV at +2, −0.33 eV at +1, −0.17 eV at 0, −0.23 eV at −1, +0.24 eV at −2, 0.00 eV at −3 and +0.17 eV at −4. DD-RSH-CAM wasn't run in that cell, and its energies at those charges are given the same changes. A still larger cell might move a level by up to as much again, either way. Any other charge takes the change of the nearest one that was repeated.", "As the Fermi level rises through the gap, the defect's charge seems to go from +6 to +2, then 0, then −3, then −4. (+6/+2) lies 2.97 eV above the valence-band top and 3.66 eV below the conduction-band bottom. It takes more than one electron at once (negative U), and there the charge +5 lies 1.36 eV higher, +4 lies 0.82 eV higher and +3 lies 1.01 eV higher. (+2/0) lies 3.30 eV above the valence-band top and 3.33 eV below the conduction-band bottom. It takes more than one electron at once (negative U), and there the charge +1 lies 0.71 eV higher. (0/−3) isn't settled, and came out 5.83 eV above the valence-band top and 0.81 eV below the conduction-band bottom. It takes more than one electron at once (negative U), and there the charge −1 lies 0.14 eV higher and −2 lies 0.09 eV higher. (−3/−4) isn't settled, and came out 5.87 eV above the valence-band top and 0.76 eV below the conduction-band bottom.", "Counting from the valence-band top, the study from r²SCAN's energies, in HSE06's gap of 5.7 eV, has (+6/+2) at 2.37 eV; (+2/0) at 2.70 eV; (0/−2) at 5.15 eV; (−2/−4) at 5.19 eV. That puts (+6/+2) 3.34 eV, (+2/0) 3.01 eV, (0/−2) 0.56 eV and (−2/−4) 0.52 eV below HSE06's conduction-band bottom. Not all of that study's levels are settled.", "At a charge of 0, it has 4 Zr at 2.49 to 2.74 Å and 6 O at 2.73 to 2.92 Å, where O had 4 Zr at 2.06 to 2.42 Å and 6 O at 2.62 Å, and lies 0.3 Å off the site. At a charge of +2, it has 1 O at 1.81 Å, where O had 4 Zr at 2.06 to 2.42 Å (of which 4 Zr are now 2.49 to 2.91 Å away), and lies 0.4 Å off the site, and one O atom has moved 1.0 Å towards the defect's site. At a charge of −3, with one unpaired electron and 72% of the atoms' spin on two Zr, it has 4 Zr at 2.54 to 2.70 Å and 6 O at 2.74 to 2.93 Å, where O had 4 Zr at 2.06 to 2.42 Å and 6 O at 2.62 Å, and lies 0.4 Å off the site, and one Zr atom has moved 0.8 Å away from the defect's site. At a charge of −4, it has 4 Zr at 2.55 to 2.70 Å and 6 O at 2.75 to 2.98 Å, where O had 4 Zr at 2.06 to 2.42 Å and 6 O at 2.62 Å, and lies 0.4 Å off the site, and one Zr atom has moved 0.8 Å away from the defect's site.", "At a charge of −2 it can rearrange, but the best such structure that was found misses being stable by 0.09 eV where it comes nearest: it has 4 Zr at 2.44 to 2.72 Å and 6 O at 2.61 to 2.95 Å, where O had 4 Zr at 2.06 to 2.42 Å and 6 O at 2.62 Å, and lies 0.3 Å off the site.", "The defect's own relaxation in DD-RSH-CAM gained 0.22 eV at +6, 0.22 eV at +5, 0.16 eV at +4, 0.14 eV at +3, 0.12 eV at +2, 0.14 eV at +1, 0.08 eV at 0, 0.10 eV at −1, 0.12 eV at −2, 0.10 eV at −3 and 0.11 eV at −4.", "The following capture's numbers are only for information, and aren't settled, since one of its two states isn't counted as stable. At a charge of −3 the defect can capture a hole from the valence-band top, which frees 5.74 eV. The atoms then move, by 15.3 amu^½ Å in mass-weighted distance, and give 1.26 eV to phonons, so the emission peaks at 4.48 eV. Of that relaxation, 0.40 eV is the correction for the cell's size, mostly for the ions' polarisation beyond it. The motion and its forces are only those within the cell. By the forces that set off that motion, the phonons' mean energy is 49 meV, and so the Huang–Rhys factor is 26. That makes the band 0.59 eV wide at half its height in the cold, and 0.68 eV at 300 K. The two states' parabolas cross 4.0 eV up, which is the classical barrier to capture without light. Any error in DD-RSH-CAM's gap passes into these energies. This capture is at the level (−2/−3), 5.74 eV above the valence-band top and 0.90 eV below the conduction-band bottom. That isn't among the levels above, since the state at a charge of −2 misses being stable by 0.09 eV where it comes nearest. In that state, it has 4 Zr at 2.44 to 2.72 Å and 6 O at 2.61 to 2.95 Å, where O had 4 Zr at 2.06 to 2.42 Å and 6 O at 2.62 Å, and lies 0.3 Å off the site.", "At a charge of +6, −2, −3 and −4 at least one starting structure didn't settle, or moved atoms too far out for this cell, and is left out. At a charge of −3 the search's last stage found a form 0.2 eV lower in PBEsol. It isn't counted, since it moved atoms too far out for this cell, may have distorted the crystal as a whole, or didn't settle in r²SCAN, so such a state isn't ruled out, and the energy and levels at that charge may be off by as much. At a charge of +6 the correction for the cell's size is 0.8 eV. It takes the charge as a point, and hasn't been tested here at so high a charge, so what rests on that state is less sure than usual. The study stops at a charge of +6, though the defect may have more electrons to lose. So a level may be missing where the Fermi level is low."]}, "run_times": ["HSE06 single point, with a search for lower states, in our DFT code, 2 runs (60 atoms): 186 to 352 s each on 8 vCPUs (AMD EPYC, Intel Xeon).", "HSE06 relaxation, with a search for lower states, in our DFT code, 13 runs (60 atoms): 112 to 1,209 s each on 8 vCPUs (AMD EPYC, Intel Xeon).", "HSE06 band edges of the host in our DFT code (6 atoms): 7 s on 16 vCPUs (AMD EPYC).", "HSE06 relaxation of the host's own cell in our DFT code (6 atoms): 18 s on 8 vCPUs (AMD EPYC).", "HSE06 band edges of the host in our DFT code (6 atoms): 16 s on 8 vCPUs (AMD EPYC).", "DD-RSH-CAM single point, with a search for lower states, in our DFT code, 2 runs (60 atoms): 276 to 833 s each on 8 vCPUs (AMD EPYC, Intel Xeon).", "DD-RSH-CAM relaxation, with a search for lower states, in our DFT code, 14 runs (60 atoms): 160 to 3,180 s each on 8 vCPUs (AMD EPYC, Intel Xeon).", "DD-RSH-CAM band edges of the host in our DFT code (6 atoms): 8 s on 16 vCPUs (AMD EPYC).", "DD-RSH-CAM relaxation of the host's own cell in our DFT code (6 atoms): 31 s on 8 vCPUs (Intel Xeon).", "DD-RSH-CAM band edges of the host in our DFT code (6 atoms): 13 s on 8 vCPUs (AMD EPYC).", "HSE06 single point of a reference in our DFT code, 2 runs (2 to 3 atoms): 10 to 26 s each on 8 vCPUs (AMD EPYC).", "r²SCAN single point, with a search for lower states, in our DFT code, 6 runs (60 atoms): 42 to 120 s each on 8 vCPUs (Intel Xeon).", "r²SCAN single point of a reference in our DFT code, 2 runs (2 to 3 atoms): 4 to 9 s each on 8 vCPUs (AMD EPYC).", "G₀W₀ of the host in our DFT code (6 atoms): 6 s on 16 vCPUs (AMD EPYC).", "G₀W₀ of a doped supercell in our DFT code, 4 runs (60 atoms): 49 to 354 s each on 16 vCPUs (AMD EPYC, Intel Xeon)."]}